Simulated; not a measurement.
{"formula": "BiIrS", "space_group": "P2_13", "property": "point defect", "of": {"defect": "N on S's site"}, "method": {"name": "r²SCAN supercell at one k-point, searched from several starting structures in PBEsol, corrected for its size, and set against HSE06's band edges", "program": "VASP 6.6.1, with our DFT code for the band edges and the permittivity, and pydefect 0.10.1 for the correction", "known_error": "Twenty-four acceptors' levels were 0.26 eV from measured ones on average, and mostly too deep; formation energies were 0.5 eV off for Schottky and Frenkel pairs, nearly all in halides, and a like calculation of neutral oxygen vacancies was 0.8 eV off."}, "notes": ["Charges from +1 to −1 were calculated, in a supercell of 48 atoms whose images lie 10.7 Å apart. There, at one mean-value k-point, away from Γ, VASP relaxed seven defect structures with PBEsol, and then, with r²SCAN, the best at each charge that the defect held. A relaxation stops, often at its first step in the second functional, once it is predicted to gain under 4 meV more in the first or 8 meV in the second, and that gain is counted. One that runs out of steps may have up to 50 meV left. The size correction (after Kumagai and Oba) uses a static permittivity of 26.", "N₂ is taken as no richer than at 1000 K and 1 bar, and all else is at 0 K.", "The remaining notes are on the crystal's structure and ground state.", "Without spin–orbit coupling, the gap in r²SCAN of a compound of Pb, Bi or Po can be far wider than the real one, as it is in PbTe and Bi₂Te₃.", "With spin–orbit coupling a gap in r²SCAN is usually too narrow, so it needn't be nearer the real one than the gap without."], "caution": "Some of these results are doubtful; see the notes after them.", "structure": {"cell": {"a": 6.185}, "sites": [["Bi", "4a", 0.3711, 0.3711, 0.3711], ["Ir", "4a", 0.0217, 0.0217, 0.0217], ["S", "4a", 0.6175, 0.6175, 0.6175]], "relaxed_in": "r²SCAN", "starting_structure": "a calculated one from the Materials Project"}, "values": {"host_band_gap_eV": 1.4, "stable_charges": [1, 0, -1], "transition_levels": [{"charges": "+1/0", "above_valence_band_eV": 0.57, "below_conduction_band_eV": 0.83}, {"charges": "0/-1", "above_valence_band_eV": 0.58, "below_conduction_band_eV": 0.82}], "formation_energy_with_fermi_level_at_valence_band_top_eV": {"+1": 3.2, "0": 3.77, "-1": 4.35}, "formation_energy_with_fermi_level_in_mid_gap_eV": 3.65, "growth_for_these_energies": {"favours_the_defect": "most", "chemical_potentials_from_elements_at_0_K_eV": {"N": -1.03, "S": -0.94}, "in_equilibrium_with": ["elemental Ir", "N₂ gas at 1000 K and 1 bar", "solid IrBi₂ from the Materials Project"]}, "unpaired_electrons": {"+1": 0, "0": 1, "-1": 0}, "capture_of_a_carrier": {"charge_before": 0, "captures": "electron", "zero_phonon_line_eV": 0.83, "relaxation_energy_eV": 0.49, "mean_phonon_energy_meV": 26, "huang_rhys_factor": 19.0, "classical_barrier_to_nonradiative_capture_eV": 0.06, "emission_peak_if_radiative_eV": null, "emission_width_at_300_K_eV": null}}, "ground_state": {"method": "r²SCAN", "program": "our DFT code", "energy_above_hull_meV_per_atom": 0, "magnetic_order": "none"}, "notes_on_the_results": {"notes": ["Aligned by the mean electrostatic potential, HSE06's valence-band top lies 0.31 eV below r²SCAN's, and its conduction-band bottom 0.15 eV above r²SCAN's, whose gap is 0.94 eV with the supercell's settings. These values leave out spin–orbit coupling, which narrows the ground state's gap by 0.18 eV. Unless it is said below, a deep level stays put while those edges move, so its depth changes by that edge's shift.", "At a charge of −1, it has 1 Bi at 2.30 Å and 3 Ir at 2.35 to 2.41 Å, where S had 3 Ir at 2.46 Å and 1 Bi at 2.64 Å. At a charge of 0, with one unpaired electron and 66% of the atoms' spin on one N and one Ir, it has 2 Ir at 2.13 to 2.17 Å and 1 Bi at 2.33 Å, where S had 3 Ir at 2.46 Å and 1 Bi at 2.64 Å (of which 1 Ir is now 3.14 Å away), and lies 0.6 Å off the site. At a charge of +1, it has 2 Ir at 1.99 to 2.08 Å and 1 Bi at 2.39 Å, where S had 3 Ir at 2.46 Å and 1 Bi at 2.64 Å (of which 1 Ir is now 3.30 Å away), and lies 0.7 Å off the site.", "At a charge of 0 the defect can capture an electron from the conduction-band bottom, which frees 0.83 eV. The atoms then move, by 4.8 amu^½ Å in mass-weighted distance, and give 0.49 eV to phonons, so the emission peaks at 0.34 eV. Of that relaxation, 0.02 eV is the correction for the cell's size, mostly for the ions' polarisation beyond it. The motion and its forces are only those within the cell. By the forces that set off that motion, the phonons' mean energy is 26 meV, and so the Huang–Rhys factor is 19. That makes the band 0.26 eV wide at half its height in the cold, and 0.39 eV at 300 K. The two states' parabolas cross 0.06 eV up, which is the classical barrier to capture without light. Any error in HSE06's gap passes into these energies. Stiff modes rule the phonons' mean energy, so the Huang–Rhys factor is a lower bound. By these energies so much of what the capture frees goes to phonons that it would hardly give light, so its peak and width are only for information. In our tests in GaN, this method's emission peaks were 0.15 to 0.9 eV too low.", "The charge 0 is stable by only 0.01 eV, which is within this method's error, so it may not be stable at all. Only the nearest neighbours are listed, so longer bonds may be left out."]}, "run_times": {"this_property": ["Our DFT code, r²SCAN single point (12 atoms, 54 k-points): 10 s on 4 vCPUs (AMD EPYC).", "Our DFT code, HSE06 single point with band energies (12 atoms, 54 k-points, bands at 4 k-points): 89 s on 16 vCPUs (AMD EPYC).", "Our DFT code, r²SCAN single point with band energies (12 atoms, 5×5×5 k-mesh, bands at 4 k-points): 10 s on 4 vCPUs (AMD EPYC).", "Our DFT code, r²SCAN DFPT Γ-point phonons, permittivity and Born charges with their ground state (12 atoms, 5×5×5 k-mesh, further k-points of its own for the field's response): 46 s on 16 vCPUs (AMD EPYC).", "pydefect, finite-size charge corrections, 8 runs: 2 to 3 s each on 4 vCPUs (Intel Xeon), summing to 17 s.", "Its runs, timed or not, include those on the perfect crystal, and any on an element, but not those behind its hull of competing phases."]}}